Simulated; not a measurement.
{"formula": "CeNi2B2C", "space_group": "I4/mmm", "property": "magnetic ground state among collinear orders", "method": {"name": "r²SCAN", "program": "dft", "known_error": "On compounds of Ce, Yb and the actinides in our tests, it told rightly whether a magnet has a net moment or is an antiferromagnet in 29 of 41, and gave moments to 30 of 43 that have no magnetic order."}, "notes": ["The moments are spins alone, and a site's is that within a sphere whose radius is about 0.4 of its atom's shortest bond.", "The polarisation is averaged over about 0.1 eV.", "r²SCAN leaves the 4f electron of trivalent Ce at the Fermi level, which can make an insulator a metal. A partly filled 4f shell has several states in r²SCAN, and a calculation can end in one that is up to 0.1 eV per atom above the lowest.", "r²SCAN can give a metal moments that are too large, or that the real one lacks, and can choose the wrong order.", "The moment on Ce is the spin alone, without the orbital moment, which opposes the spin and is usually larger."], "caution": "Some of these results are doubtful; see the notes after them.", "values": {"magnetic_order": "ferromagnetic", "kind_of_order_is_decided_in_this_method": true, "net_moment_μB_per_formula_unit": 0.53, "magnetisation_T": 0.092, "site_moments_μB": {"Ce": 0.48, "Ni": -0.05}, "spin_polarisation_at_fermi_level_percent": 20, "list_of_orders": [{"order": "parallel spins", "energy_meV_per_magnetic_atom": 0}, {"order": "spins opposed in half of the Ce–Ce pairs at 3.64 Å", "energy_meV_per_magnetic_atom": 14.5}, {"order": "spins opposed in 1/4 of the Ce–Ce pairs at 3.64 Å", "energy_meV_per_magnetic_atom": 18.0}, {"order": "spins opposed in all of the Ce–Ce pairs at 3.64 Å (0.4 μB on Ce)", "energy_meV_per_magnetic_atom": 20}]}, "structure": {"cell": {"a": 3.633, "c": 10.104}, "sites": [["Ce", "2a", 0, 0, 0], ["Ni", "4d", 0, 0.5, 0.25], ["B", "4e", 0, 0, 0.3518], ["C", "2b", 0, 0, 0.5]], "relaxed_in": "r²SCAN", "starting_structure": "a calculated one from the Materials Project"}, "measured": ["Measurements find no magnetic order, by magnetic susceptibility (Carter et al., Physical Review B, 1995)."], "ground_state": {"method": "r²SCAN", "program": "dft", "energy_above_hull_meV_per_atom": 0}, "notes_on_the_results": {"notes": ["By their coarse meshes of k-points, the list's energies can be several meV off.", "This is the lowest state found from six collinear starts. The list's distances and energies, per Ce, are from rougher runs with fewer k-points, on the structure relaxed from parallel spins. With the two compared states relaxed and with the full k-points, the best other state lies 10.9 meV per Ce higher. The list leaves out the state without moments, which lies at +25."]}}